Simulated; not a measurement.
{"formula": "Li7Ca2CuN4", "space_group": "Imm2", "property": "effective masses", "method": {"name": "r²SCAN without spin–orbit coupling or phonons, as the bare bands' conductivity masses, averaged over each edge's carriers at 300 K", "program": "The DFT code and BoltzTraP2 26.3.1"}, "notes": ["A carrier's mass is the harmonic mean over directions.", "The distance to the next band is the least at one k-point, among the states within 0.1 eV of the edge.", "Values are capped at 50 mₑ. A heavier mass is only rough, and the interpolation's noise can make it far too light.", "Coordinates of k are in the reciprocal axes of the conventional cell."], "caution": "Some of these results are doubtful; see the notes after them.", "structure": {"cell": {"a": 3.664, "b": 3.764, "c": 25.709}, "sites": [["Li", "2a", 0, 0, 0], ["Li", "2a", 0, 0, 0.1348], ["Li", "2a", 0, 0, 0.4634], ["Li", "2a", 0, 0, 0.6676], ["Li", "2b", 0, 0.5, 0.3834], ["Li", "2b", 0, 0.5, 0.7113], ["Li", "2b", 0, 0.5, 0.9198], ["Ca", "2a", 0, 0, 0.5661], ["Ca", "2b", 0, 0.5, 0.8168], ["Cu", "2b", 0, 0.5, 0.2473], ["N", "2a", 0, 0, 0.3812], ["N", "2a", 0, 0, 0.7513], ["N", "2b", 0, 0.5, 0.0011], ["N", "2b", 0, 0.5, 0.6299]], "relaxed_in": "r²SCAN", "starting_structure": "a calculated one, made by putting other elements into a structure from the Materials Project or the Crystallography Open Database and relaxing it with the learned potential PET-OMat"}, "values": {"electron_mass_mₑ": 0.35, "electron_masses_by_direction_mₑ": {"along a": 0.19, "along b": 0.3, "along c": "over 50"}, "electron_density_of_states_mass_mₑ": 0.84, "effective_density_of_conduction_states_at_300_K_per_cm3": 1.9e+19, "conduction_bottom_at": "zone-boundary point k = (0.5, 0.5, 0)", "distance_to_the_next_conduction_band_eV": 0.48, "hole_mass_mₑ": 1.5, "hole_masses_by_direction_mₑ": {"along a": 0.58, "along b": 4.5, "along c": "over 50"}, "hole_density_of_states_mass_mₑ": 3.0, "effective_density_of_valence_states_at_300_K_per_cm3": 1.3e+20, "valence_top_at": "zone-boundary point k = (0.5, 0, 0.5)", "distance_to_the_next_valence_band_eV": 0.06}, "ground_state": {"method": "r²SCAN", "program": "dft", "energy_above_hull_meV_per_atom": 16, "magnetic_order": "none"}, "notes_on_the_results": {"notes": ["Electrons, whose edge lies at the zone-boundary point k = (0.5, 0.5, 0): 0.19 mₑ along a, 0.30 along b and 4900 along c, with a harmonic mean of 0.35. Their density-of-states mass, with all bands and valleys, is 0.84 mₑ. At the edge's own wavevector, the next band lies 0.53 eV higher. Among the states within 0.1 eV of the edge, that vertical distance falls to about 0.48 eV.", "Holes, whose edge lies at the zone-boundary point k = (0.5, 0, 0.5): 0.58 mₑ along a, 4.50 along b and over 100000 along c, with a harmonic mean of 1.55. Their density-of-states mass, with all bands and valleys, is 3.03 mₑ. At the edge's own wavevector, the next band lies 0.20 eV lower. Among the states within 0.1 eV of the edge, that vertical distance falls to about 0.06 eV.", "The gap of these bands, 0.56 eV, is well under HSE06's with spin–orbit coupling, 1.39, so a light band's mass is probably too light.", "The remaining notes are on the crystal's structure and ground state.", "At its size, the gap in r²SCAN is typically 20 to 40% too narrow, by our tests, and can be under half the real one."], "on_the_method": {"known_error": "These bands' gap is far from HSE06's, which our tests don't cover, and a light band's mass can then be off by a factor of two or more."}}, "run_times": {"this_property": ["r²SCAN single point with band energies, 6 runs (14 atoms, 144 k-points): from 10 s (bands at 67 k-points) to 37 s (bands at 254 k-points) on 16 vCPUs (Intel Xeon), summing to 2.3 min.", "r²SCAN single point with band energies (14 atoms, 144 k-points, bands at 2 k-points): 8 s on 4 vCPUs (AMD EPYC).", "BoltzTraP2, band interpolation and Boltzmann transport (14 atoms, 3 bands, 608 irreducible k-points): 27 s on 4 vCPUs (AMD EPYC).", "Together these used 39 vCPU-minutes."]}}